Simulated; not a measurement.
{"formula": "Cs2NaScH6", "space_group": "Fm-3m", "property": "orbital make-up of the electronic states", "method": {"name": "r²SCAN, with Löwdin's projections of the states", "program": "our DFT code", "known_error": "In our tests on 61 crystals, our DFT code and VASP agreed within 0.05 eV on a centre and 1 point on a share nine times in ten, but another choice of orbitals often changes a share by 10 to 60% of itself, and typically moves a centre by 0.1 eV, or by 0.3 for an early metal's d and 0.7 for a metal's p."}, "notes": ["Our DFT code projects the states on free atoms' orbitals, made orthogonal by Löwdin's method, and our own script averages over energy, so counts and shares are approximate.", "A shell's centre is the mean energy of the middle 80% of its filled states, over all its element's atoms, and its marks are the means around their 10% and 90% points. Its count includes its share of the bonds, so a formally empty shell has one too.", "Energies are from the valence-band top, and states are counted down to −12 eV, or −17 for Cs 5p and Sc 3d. A shell may have gaps between its marks, so its centre is a mean and needn't be a level. Weight in a distant band can pull a mark far out, and the centre too.", "The shares of the highest filled and the lowest empty state are means over any states that are degenerate with them. Those within 0.3 eV can differ, since a flatter band nearby can outweigh that state.", "The rest of the states lies in shells that aren't named, such as most elements' outer s, or in no orbital, as between the atoms. Most metals' empty p shells aren't projected on, so their neighbours' counts and shares take in part of that weight.", "The empty d shell of Cs isn't projected on, so the other atoms' shares take in part of that weight.", "The d shell of Sc is wide enough to take in part of the neighbours' states, so its weight in the filled states can be too high.", "These states are calculated without spin–orbit coupling, which would split Cs 5p.", "The remaining notes are on the crystal's structure and ground state.", "The gap in r²SCAN is typically 20 to 30% too narrow, by our tests."], "values": {"filled_shells": {"Cs 5p": {"electrons_per_atom": 6.0, "centre_eV": -6.94, "lower_mark_eV": -7.2, "upper_mark_eV": -6.4}, "Sc 3d": {"electrons_per_atom": 1.4, "centre_eV": -0.83, "lower_mark_eV": -1.5, "upper_mark_eV": -0.6}, "H 1s": {"electrons_per_atom": 1.5, "centre_eV": -0.67, "lower_mark_eV": -1.9, "upper_mark_eV": -0.1}}, "shares_within_0.3_eV_of_the_valence_band_top_percent": {"H 1s": 91, "Sc 3d": 1, "the rest": 9}, "shares_within_0.3_eV_of_the_conduction_band_bottom_percent": {"Sc 3d": 87, "H 1s": 1, "the rest": 12}, "shares_of_the_highest_filled_state_percent": {"H 1s": 93, "the rest": 7}, "shares_of_the_lowest_empty_state_percent": {"Sc 3d": 80, "the rest": 20}}, "structure": {"cell": {"a": 9.003}, "sites": [["Cs", "8c", 0.25, 0.25, 0.25], ["Na", "4a", 0, 0, 0], ["Sc", "4b", 0.5, 0.5, 0.5], ["H", "24e", 0.2756, 0, 0]], "relaxed_in": "r²SCAN", "starting_structure": "a calculated one from the Open Quantum Materials Database"}, "ground_state": {"method": "r²SCAN", "program": "our DFT code", "energy_above_hull_meV_per_atom": 21, "magnetic_order": "none"}, "notes_on_the_results": {"notes": ["The highest energy at which Cs 5p holds most of the states is −6.60 eV, and the next band begins 3.70 eV above that."]}, "run_times": {"this_property": ["Our DFT code, r²SCAN single point with density of states (10 atoms, 5×5×5 k-mesh, 11×11×11 k-mesh for the density of states): 4 s on 16 vCPUs (Intel Xeon)."]}}